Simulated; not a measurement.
{"what": "The passage of one Sr atom through graphene with a divacancy whose 4 rim atoms are replaced by O.", "series": ["Metals through graphene with a divacancy whose 4 rim atoms are replaced by O (the metal changes)", "Sr through openings in graphene (the opening changes)"], "method": "Plane-wave PAW DFT in our DFT code, with a smooth cutoff about 540 eV, Gaussian smearing of 0.05 eV, a dipole correction and a search for lower electronic states at each minimum and top. Structures, and every value that names no other method, are from r²SCAN+rVV10 on a shifted 2×2 k-mesh, at its own lattice constant. The values of HSE06+rVV10, rev-vdW-DF2, RPBE are single points at those structures, and not their own minima or saddles. HSE06's rVV10 has our DFT code's own fitted damping. RPBE has no dispersion. Each value under energies includes the change that r²SCAN+rVV10 gave on a shifted 4×4 k-mesh. The periodic cell is neutral, with one guest, and the sheet free-standing, with no substrate, metal film or field. Energies are static, with no zero-point or thermal terms, and with collinear spin and no spin–orbit coupling.", "search": "The learned potential PET-MAD-S 1.6 proposed the structures: it dropped the atom on up to ten spots of each face (or of one, where they're alike) and put it at 16 random places in the sheet, all within 2.5 Å of the defect's middle, and relaxed 15 ways through, of which 1 had its minima relaxed in DFT. The minima and tops given here were then relaxed in r²SCAN+rVV10, with every atom free and the cell fixed, the tops by a climbing elastic band. The atom was also dropped into the widest channel in r²SCAN+rVV10 itself. The path is the lowest over all those hops, which may be joined through copies by symmetry. Hops that looked far lower than the highest weren't climbed. No path was tried on which the atom stays behind in place of one of the sheet's, so a lower route may exist.", "lab_check": "The barriers are unchecked, as we found no measured one for a metal's passage through a known opening. Against related measurements, mostly on supported sheets or bulk crystals, r²SCAN+rVV10 missed two of our marks. Taking a top under the free atom's energy plus 0.3 eV as passable, it gave 4 of 5 reported outcomes (3 of them inferred with DFT's help), but not the only one that was blocked, Au at bilayer silica. For K on graphene it gave a binding 46% (0.46 eV) stronger, and a height just over 7% lower, than those on graphite, against marks of 25% and 7%. It met our marks on 6 bond lengths in graphene's holes (1.2% off on average; 4 are EXAFS fits of N-doped carbon powders) and on adatoms' sites and magnetism (5 of 6 right, but not Co's site).", "known_errors": "The search can miss a lower path or minimum. A second one, with other random starts and twice the effort, moved 5 of 58 random cases' barriers by over 0.1 eV: one down by 0.4 eV (53%), and four up by 8 to 14%. Another learned potential led DFT to a barrier over 0.1 eV lower in 2 of 27 (by 4 to 5%), and to such a deeper minimum in 1 of 28 (by 7% of its binding). Cells about twice as large moved 10 barriers by 0.05 eV on average (1.5% of their mean, but 45% of the smallest), and their binding energies by up to 7%, though the cases that depend most on the k-mesh weren't among them. In 4 cases VASP, on the same structures, differed by up to 0.02 eV in the barrier (at most 8%) and up to 0.13 eV in the binding energy (29% of that one).", "definitions": "A minimum counts if the guest has pulled none of the sheet's atoms from its place and lies within 3.3 Å of the defect's axis, or else only where no other was found. A landing is the lowest such one that an atom dropped from that side relaxed into, which can lie within the sheet, or at which the proposed paths stopped at over 0.5 Å from the middle on that side, if the way from there has the same top. A barrier is the path's top over that landing, so it leaves out the energy to get away again afterwards. The binding energy is the free atom's and the empty sheet's, less that of the deepest minimum that counts, which needn't lie on the path. A height is over the sheet's middle plane, as that lies about the atom. The solid metal is fcc Sr.", "empty_sheet": {"cell": "C66O4", "unstrained_lattice_constant_A": 2.455, "faces_are_alike": true, "widest_straight_channel_radius_to_the_nuclei_A": 1.9, "buckling_A": 0.01, "cell_moment_muB": {"r²SCAN+rVV10": 0.0, "HSE06+rVV10": 0.0, "rev-vdW-DF2": 0.0, "RPBE": 0.0}, "work_function_of_the_upper_face_eV": 3.96, "about": "This is the lowest form that was found from starts near the plain cut. One whose atoms have hopped to other sites could be lower.", "largest_move_as_the_opening_relaxed_A": 0.1}, "free_atom_moment_muB": {"r²SCAN+rVV10": 0.0, "HSE06+rVV10": 0.0, "rev-vdW-DF2": 0.0, "RPBE": 0.0}, "outcome": "The highest hop stays outside the sheet, on one face, so the crossing itself is easier than the barrier. In its deepest minimum the guest has opened a bond of the sheet, and pushed one O 2.0 Å from its site. That minimum still counts, as each atom keeps at least half of its bonds.", "energies": {"binding_energy_eV": {"r²SCAN+rVV10": 2.66, "HSE06+rVV10": 2.22, "rev-vdW-DF2": 2.16, "RPBE": 1.58}, "top_over_the_free_atom_eV": {"r²SCAN+rVV10": -1.16, "HSE06+rVV10": -0.7, "rev-vdW-DF2": -0.67, "RPBE": 0.15}, "deepest_minimum_over_the_solid_metal_eV": {"r²SCAN+rVV10": -0.68}, "top_over_the_solid_metal_eV": {"r²SCAN+rVV10": 0.82}, "deepest_minimum_over_an_adatom_on_the_perfect_sheet_eV": {"r²SCAN+rVV10": -1.41, "HSE06+rVV10": -1.2, "rev-vdW-DF2": -1.23, "RPBE": -1.21}, "top_over_an_adatom_on_the_perfect_sheet_eV": {"r²SCAN+rVV10": 0.1, "HSE06+rVV10": 0.32, "rev-vdW-DF2": 0.26, "RPBE": 0.51}}, "landing_from_above": {"nearest_neighbours_A": {"O": [2.27, 2.47, 2.5, 2.58], "C": [2.52, 2.75]}, "guest_hirshfeld_moment_muB": 0.0, "guest_bader_charge_e": 1.61, "sheet_bonds_opened": ["C–O from 1.38 to 2.81 Å"], "largest_move_of_a_sheet_atom_A": 1.98, "cell_moment_muB": {"r²SCAN+rVV10": 0.0, "HSE06+rVV10": 0.0, "rev-vdW-DF2": 0.0, "RPBE": 0.0}, "work_function_of_the_upper_face_eV": 4.1}, "top_of_the_path": {"height_A": -1.43, "nearest_neighbours_A": {"O": [2.25, 2.41, 2.42, 2.57], "C": [2.76]}, "guest_hirshfeld_moment_muB": 0.06, "guest_bader_charge_e": 1.65, "largest_move_of_a_sheet_atom_A": 0.65, "cell_moment_muB": {"r²SCAN+rVV10": 1.0, "HSE06+rVV10": 1.0, "rev-vdW-DF2": 1.0, "RPBE": 1.0}, "about_the_moments": "On the finer k-mesh r²SCAN+rVV10 gives the cell 1.35 μB, so these moments, and the splitting of any levels, come partly from the coarser one.", "work_function_of_the_upper_face_eV": 3.84, "energy_of_bending_the_sheet_alone_eV": 2.07}, "path": {"about": "From above to below, in r²SCAN+rVV10, without the finer mesh. Energies count from the landing from above, and the images' include the smearing's entropy.", "steps": [{"minimum_eV": 0.0, "height_A": 1.2, "nearest_neighbours_A": {"O": [2.27, 2.47, 2.5, 2.58], "C": [2.52, 2.75]}}, {"hop": "a copy of another by symmetry", "top_eV": 1.15, "images_height_A": [1.2, 1.1, -0.03, -0.86, -1.15], "images_eV": [0.0, 0.16, 1.15, 0.75, 0.62], "images_cell_moment_muB": [0, 0, 0, 0, 0]}, {"minimum_eV": 0.62, "height_A": -1.15, "nearest_neighbours_A": {"O": [2.4, 2.46, 2.46, 2.67], "C": [2.42, 2.84, 2.87]}}, {"hop": "a copy of another by symmetry", "top_eV": 1.33, "images_height_A": [-1.15, -1.23, -1.32, -1.53, -1.57], "images_eV": [0.62, 0.69, 1.33, 0.67, 0.64], "images_cell_moment_muB": [0.0, 0.0, 1.0, 0.9, 0.9]}, {"minimum_eV": 0.66, "height_A": -1.57, "nearest_neighbours_A": {"O": [2.45, 2.45, 2.46, 2.46]}}, {"hop": "climbed", "top_eV": 1.58, "images_height_A": [-1.57, -1.54, -1.43, -1.21, -1.2], "images_eV": [0.64, 0.72, 1.58, 0.28, 0.0], "images_cell_moment_muB": [0.9, 0.9, 1.0, 0.0, 0.0]}, {"minimum_eV": 0.0, "height_A": -1.2, "nearest_neighbours_A": {"O": [2.27, 2.47, 2.5, 2.58], "C": [2.52, 2.75]}}], "crosses_this_far_from_the_axis_A": 0.5}, "structures": {"about": "Cartesian positions in Å, from r²SCAN+rVV10, of the guest and of 24 of the sheet's atoms about its way.", "cell": [[14.728, 0.0, 0.0], [-7.364, 12.755, 0.0], [0.0, 0.0, 14.0]], "empty": ["C -1.78 2.49 0.00", "O -0.58 1.81 0.00", "C -1.82 3.88 0.00", "C 1.82 -3.88 0.00", "O 0.58 -1.81 0.00", "C 1.78 -2.49 0.00", "O 1.86 0.41 0.00", "C 3.04 -0.30 0.00", "C 0.63 2.48 0.00", "C 1.84 1.78 0.00", "C 0.63 3.90 0.00", "C 2.98 -1.72 0.00", "C 4.27 0.37 0.00", "C 3.06 2.49 0.00", "C -4.27 -0.37 0.00", "C -4.30 -1.79 0.00", "C -3.06 -2.49 0.00", "C -3.04 0.30 0.00", "O -1.86 -0.41 0.00", "C -2.98 1.72 0.00", "C -0.63 -3.90 0.00", "C 0.59 -4.62 0.00", "C -1.84 -1.78 0.00", "C -0.63 -2.48 0.00"], "landing_from_above": ["Sr -0.24 -0.46 1.37", "C -1.82 2.49 0.00", "O -0.59 1.80 0.17", "C -1.84 3.88 0.00", "C 1.84 -3.89 0.36", "O 1.28 -2.08 1.83", "C 1.96 -2.53 0.85", "O 1.87 0.39 0.33", "C 3.09 -0.33 0.26", "C 0.63 2.48 0.09", "C 1.84 1.79 0.14", "C 0.62 3.90 0.01", "C 3.07 -1.74 0.35", "C 4.28 0.37 0.08", "C 3.07 2.50 0.06", "C -4.32 -0.36 -0.25", "C -4.35 -1.79 -0.30", "C -3.14 -2.50 -0.31", "C -3.10 0.31 -0.24", "O -1.93 -0.40 -0.43", "C -3.02 1.73 -0.11", "C -0.64 -3.83 -0.04", "C 0.59 -4.56 0.18", "C -1.90 -1.85 -0.33", "C -0.67 -2.40 -0.17"], "top_of_the_path": ["Sr 0.10 -0.38 -1.43", "C -1.81 2.50 -0.19", "O -0.56 1.80 -0.26", "C -1.82 3.89 -0.13", "C 1.83 -3.90 0.08", "O 0.60 -1.84 0.43", "C 1.81 -2.51 0.14", "O 1.85 0.42 0.02", "C 3.08 -0.32 0.08", "C 0.64 2.51 -0.10", "C 1.85 1.82 -0.01", "C 0.63 3.92 -0.09", "C 2.99 -1.73 0.08", "C 4.28 0.37 0.07", "C 3.08 2.51 0.03", "C -4.29 -0.36 -0.07", "C -4.29 -1.79 0.00", "C -3.07 -2.51 0.10", "C -3.10 0.34 -0.27", "O -2.00 -0.37 -0.63", "C -3.01 1.75 -0.17", "C -0.62 -3.93 0.07", "C 0.61 -4.64 0.09", "C -1.83 -1.84 0.26", "C -0.64 -2.53 0.14"]}, "run_times": ["relaxation with r²SCAN+rVV10 in our DFT code (2 atoms): 4 s on 8 vCPUs (AMD EPYC).", "starting structures, relaxed by the learned potential PET-MAD-S 1.6 (70 atoms): 58 s on 4 vCPUs (AMD EPYC).", "r²SCAN+rVV10 relaxations in our DFT code, with searches for lower electronic states, 9 runs (70 to 71 atoms): 95 to 1,595 s each on 16 vCPUs (AMD EPYC, Intel Xeon).", "a search for resting places and paths, by the learned potential PET-MAD-S 1.6 (71 atoms): 762 s on 8 vCPUs (AMD EPYC).", "r²SCAN+rVV10 climbing elastic band in our DFT code, with a search for lower electronic states at its top, 3 runs (71 atoms): 276 to 2,995 s each on 16 vCPUs (AMD EPYC, Intel Xeon).", "single points in our DFT code, with searches for lower electronic states, by r²SCAN+rVV10, rev-vdW-DF2, RPBE, 4 runs (1 to 71 atoms): 61 to 1,196 s each on 16 vCPUs (AMD EPYC, Intel Xeon).", "HSE06+rVV10 single point in our DFT code, started from r²SCAN+rVV10's, with searches for lower electronic states, 3 runs (1 to 71 atoms): 23 to 51 s each on one H100.", "single points in our DFT code, with searches for lower electronic states, by r²SCAN+rVV10 (70 atoms): 231 s on 16 vCPUs (AMD EPYC).", "HSE06+rVV10 single point in our DFT code, started from r²SCAN+rVV10's, with searches for lower electronic states (70 atoms): 37 s on one H200.", "r²SCAN+rVV10 relaxation of the solid metal in our DFT code (1 atoms): 98 s on 8 vCPUs (Intel Xeon)."]}